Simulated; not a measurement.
{"formula": "CaGeO3", "space_group": "C2/c", "property": "orbital make-up of the electronic states", "method": {"name": "r²SCAN, with Löwdin's projections of the states", "program": "our DFT code", "known_error": "In our tests on 61 crystals, our DFT code and VASP agreed within 0.05 eV on a centre and 1 point on a share nine times in ten, but another choice of orbitals often changes a share by 10 to 60% of itself, and typically moves a centre by 0.1 eV, or by 0.3 for an early metal's d and 0.7 for a metal's p."}, "notes": ["Our DFT code projects the states on free atoms' orbitals, made orthogonal by Löwdin's method, and our own script averages over energy, so counts and shares are approximate.", "A shell's centre is the mean energy of the middle 80% of its filled states, over all its element's atoms, and its marks are the means around their 10% and 90% points. Its count includes its share of the bonds, so a formally empty shell has one too.", "What a shell has below the lowest energy that is counted, as in the 2s bands of N, O and F, is left out, so its count can be short.", "Energies are from the valence-band top, and states are counted down to −12 eV, or −17 for Ge 4s. A shell may have gaps between its marks, so its centre is a mean and needn't be a level. Weight in a distant band can pull a mark far out, and the centre too.", "The shares of the highest filled and the lowest empty state are means over any states that are degenerate with them. Those within 0.3 eV can differ, since a flatter band nearby can outweigh that state.", "The empty d shell of Ca is projected on for the shares, and not for the counts.", "The d shell of Ca is wide enough to take in part of the neighbours' states, so its weight in the filled states can be too high.", "The remaining notes are on the crystal's structure and ground state.", "The gap in r²SCAN is typically 20 to 30% too narrow, by our tests."], "caution": "Some of these results are doubtful; see the notes after them.", "values": {"filled_shells": {"Ge 4s": {"electrons_per_atom": 0.6, "centre_eV": -6.99, "lower_mark_eV": -10.0, "upper_mark_eV": -5.0}, "Ge 4p": {"electrons_per_atom": 1.0, "centre_eV": -3.78, "lower_mark_eV": -5.7, "upper_mark_eV": -1.9}, "O 2p": {"electrons_per_atom": 5.1, "centre_eV": -2.08, "lower_mark_eV": -5.1, "upper_mark_eV": -0.5}}, "shares_within_0.3_eV_of_the_valence_band_top_percent": {"O 2p": 96, "Ca 3d": 1, "Ge 4p": 1, "the rest": 2}, "shares_within_0.3_eV_of_the_conduction_band_bottom_percent": {"Ge 4s": 24, "O 2p": 15, "Ge 4p": 3, "Ca 3d": 1, "the rest": 57}, "shares_of_the_highest_filled_state_percent": {"O 2p": 97, "Ge 4p": 1, "the rest": 1}, "shares_of_the_lowest_empty_state_percent": {"Ge 4s": 23, "O 2p": 12, "Ge 4p": 2, "Ca 3d": 1, "the rest": 62}}, "structure": {"cell": {"a": 10.373, "b": 9.636, "c": 5.481, "beta": 102.03}, "sites": [["Ca", "4e", 0, 0.0959, 0.25], ["Ca", "4e", 0, 0.6958, 0.25], ["Ge", "8f", 0.2107, 0.4065, 0.2691], ["O", "8f", 0.1194, 0.0997, 0.6559], ["O", "8f", 0.1278, 0.2629, 0.139], ["O", "8f", 0.1493, 0.457, 0.5432]], "relaxed_in": "r²SCAN", "starting_structure": "a calculated one from the Alexandria database"}, "ground_state": {"method": "r²SCAN", "program": "our DFT code", "energy_above_hull_meV_per_atom": 14, "magnetic_order": "none"}, "notes_on_the_results": {"notes": ["The rest of the states lies in shells that aren't named, such as most elements' outer s, or in no orbital, as between the atoms. At the conduction-band bottom it is so large that the named shells are a poor description. Most metals' empty p shells aren't projected on, so their neighbours' counts and shares take in part of that weight.", "The remaining notes are on the crystal's structure and ground state.", "The crystal lies 14 meV per atom above another structure of this formula, one from the Materials Project in space group I4_1/a."]}, "run_times": {"this_property": ["Our DFT code, r²SCAN single point with density of states, 2 runs (20 atoms, 80 k-points, 704-point k-mesh for the density of states): 30 to 34 s each on 16 vCPUs (AMD EPYC).", "Of these, the runs added for the analysis of the shells (methods run: r²SCAN) used 9.1 vCPU-minutes.", "Of these, the runs added for the analysis of the band edges (methods run: r²SCAN) used 8.0 vCPU-minutes.", "A calculation may also rest on runs that weren't added for it."]}}